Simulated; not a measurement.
{"formula": "Mn3Si", "space_group": "Fm-3m", "property": "an error bar on a formation energy", "method": {"name": "BEEF-vdW's ensemble, starting from the crystal as relaxed in r²SCAN", "program": "VASP 6.6.1", "settings": {"compare": "elements"}, "run_in": "BEEF-vdW", "as_run": ["Energies in BEEF-vdW, by VASP. Each spread is one standard deviation over its ensemble of functionals, with the structures and densities held.", "The crystal was relaxed again in BEEF-vdW, from its ground state's magnetic order, and its volume grew by 0.9%."], "by_quantity": ["formation energy: BEEF-vdW, with its ensemble's spread"], "in_general": "The crystal, its elements and competing phases are relaxed in BEEF-vdW, a trained functional with an ensemble of variants (Wellendorff et al., 2012). Of our 124 nonmagnetic compounds, 65% had a measured enthalpy within one spread. BEEF-vdW's formation enthalpies were 0.18 eV per atom too shallow for insulators, 0.12 for carbides, nitrides and borides, and about right for intermetallics. The spread misses errors that all variants share, as in NiO. VASP gives the energies, their parts, forces and stresses, and ASE makes the ensemble's members from the parts. Our own scripts step the structures to their minima, take differences between phases, and work out the members' spread and shares."}, "notes": ["Energies in BEEF-vdW, by VASP. Each spread is one standard deviation over its ensemble of functionals, with the structures and densities held.", "It wasn't set against any competing phase.", "All the ensemble's functionals are GGAs, so its spread leaves out what a U or exact exchange would do to d or f electrons with moments. Our 124 test compounds had no moments."], "structure": {"cell": {"a": 5.645}, "sites": [["Mn", "4a", 0, 0, 0], ["Mn", "8c", 0.25, 0.25, 0.25], ["Si", "4b", 0.5, 0.5, 0.5]], "relaxed_in": "r²SCAN", "starting_structure": "a measured one from the Crystallography Open Database"}, "values": {"formation_energy_in_BEEF-vdW_in_eV_per_atom": -0.337, "spread_of_the_formation_energy_over_BEEF-vdW's_ensemble_in_eV_per_atom": 0.14}, "notes_on_the_results": {"notes": ["The crystal was relaxed again in BEEF-vdW, from its ground state's magnetic order, and its volume grew by 0.9%.", "Formation energy: −0.337 eV per atom, with a spread of 0.140, from α-Mn (space group I-43m, taken as ferrimagnetic, unlike the real metal) and Si (space group Fd-3m)."], "on_the_method": {"uncertainty_of_the_calculation": {"formation energy": "0.14 eV per atom"}}}, "run_times": {"this_calculation": ["VASP, BEEF-vdW single point (4 atoms, 5×5×5 k-mesh, spin-polarised, light settings): 17 s on 16 vCPUs (Intel Xeon).", "The learned potential PET-OMat, finite-difference Hessian to precondition DFT's relaxation, 2 runs (4 atoms): 10 s each on 4 vCPUs (AMD EPYC).", "VASP, BEEF-vdW relaxation, 2 runs (4 atoms, spin-polarised, 3 steps): 95 s (432 k-points) and 3.1 min (13×13×13 k-mesh) on 16 vCPUs (AMD EPYC).", "VASP, BEEF-vdW single point with its error ensemble, 2 runs: 25 s (2 atoms, 8×8×8 k-mesh) and 89 s (4 atoms, 13×13×13 k-mesh, spin-polarised) on 16 vCPUs (AMD EPYC).", "VASP, BEEF-vdW single point with its error ensemble (29 atoms, 6×6×6 k-mesh, spin-polarised): 30 min on 32 vCPUs (AMD EPYC).", "Together these used 18 vCPU-hours."]}}